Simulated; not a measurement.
{"formula": "Eu2B5O9Cl", "space_group": "Pnn2", "property": "magnetic ground state among collinear orders", "method": {"name": "r²SCAN", "program": "dft", "known_error": "On compounds whose moments are Eu's in our tests, it told rightly whether a magnet has a net moment or is an antiferromagnet in 40 of 65, gave a net moment to 25 of the 51 antiferromagnets, and gave moments to all 6 that have no magnetic order. Its competing phases and elements may have used any of our builds. Put on one zero, their energies agreed within 0.13 meV per atom in nine of ten, but about one magnetic run in fifty ended in another state."}, "notes": ["The moments are spins alone, and a site's is that within a sphere whose radius is about 0.4 of its atom's shortest bond.", "A label such as Eu1 counts that element's sites, in the structure's order.", "r²SCAN can make the volume of a compound of divalent Eu 5% too small.", "r²SCAN puts europium's filled 4f states too high, so the real gap may be much wider than r²SCAN's."], "caution": "Some of these results are doubtful; see the notes after them.", "values": {"magnetic_order": "ferromagnetic", "kind_of_order_is_decided_in_this_method": true, "net_moment_μB_per_formula_unit": 14.0, "magnetisation_T": 0.78, "site_moments_μB": {"Eu1": 6.78, "Eu2": 6.79}, "list_of_orders": [{"order": "parallel spins", "energy_meV_per_magnetic_atom": 0}, {"order": "spins opposed in none of the Eu1–Eu2 pairs at 4.01 Å, none at 4.06 Å, all at 4.42 Å, none at 5.07 Å, none of the Eu2–Eu2 pairs at 5.47 Å, all of the Eu1–Eu1 pairs at 5.74 Å and none at 5.85 Å", "energy_meV_per_magnetic_atom": 0.6}, {"order": "spins opposed in none of the Eu1–Eu2 pairs at 4.01 Å, none at 4.06 Å, none at 4.42 Å, all at 5.07 Å, all of the Eu2–Eu2 pairs at 5.47 Å, none of the Eu1–Eu1 pairs at 5.74 Å and all at 5.85 Å", "energy_meV_per_magnetic_atom": 0.7}, {"order": "spins opposed in none of the Eu1–Eu2 pairs at 4.01 Å, none at 4.06 Å, all at 4.42 Å, all at 5.07 Å, all of the Eu2–Eu2 pairs at 5.47 Å, all of the Eu1–Eu1 pairs at 5.74 Å and all at 5.85 Å", "energy_meV_per_magnetic_atom": 1.2}]}, "structure": {"cell": {"a": 11.285, "b": 11.379, "c": 6.507}, "sites": [["Eu", "4c", 0.0496, 0.2475, 0], ["Eu", "4c", 0.2406, 0.4729, 0.3389], ["B", "4c", 0.001, 0.7464, 0.4689], ["B", "4c", 0.1744, 0.7265, 0.696], ["B", "4c", 0.1999, 0.8134, 0.344], ["B", "4c", 0.2204, 0.2074, 0.5274], ["B", "4c", 0.2328, 0.037, 0.3032], ["O", "4c", 0.0462, 0.7134, 0.6536], ["O", "4c", 0.0715, 0.79, 0.3163], ["O", "4c", 0.1167, 0.2686, 0.4264], ["O", "4c", 0.179, 0.7548, 0.9139], ["O", "4c", 0.2088, 0.0777, 0.495], ["O", "4c", 0.228, 0.2209, 0.7477], ["O", "4c", 0.2297, 0.9236, 0.2415], ["O", "4c", 0.2275, 0.8178, 0.5651], ["O", "4c", 0.2363, 0.6149, 0.649], ["Cl", "2a", 0, 0, 0.8934], ["Cl", "2b", 0, 0.5, 0.1437]], "relaxed_in": "r²SCAN", "starting_structure": "a measured one from the Crystallography Open Database"}, "ground_state": {"method": "r²SCAN", "program": "dft", "energy_above_hull_meV_per_atom": 0}, "notes_on_the_results": {"notes": ["By their coarse meshes of k-points, the list's energies can be several meV off.", "The pairs that Cl bridges at over 140° are Eu–Cl–Eu at 5.74 to 5.89 Å (145 to 166°).", "This is the lowest state found from 52 collinear starts. The list's distances and energies, per Eu, are from rougher runs with fewer k-points, on the structure relaxed from parallel spins. With the full k-points, and relaxed only where that promised a gain, the best other state lies 0.6 meV per Eu higher. The list leaves out further states, from +0.8 up."]}}